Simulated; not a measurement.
{"formula": "CaNi4As2", "space_group": "P4_2/mnm", "property": "electric field gradients and quadrupole couplings", "method": {"name": "r²SCAN", "program": "our DFT code", "known_error": "In our tests on 74 crystals, 83 quadrupole couplings of various elements lay typically 10% from the measured ones, and within 25% four times in five, though small ones can be far off."}, "notes": ["The gradients are for atoms at rest. Vzz is the tensor's principal value of largest size. A coupling is the size of eQVzz/h, for the isotope's tabulated quadrupole moment Q (Stone, IAEA, INDC(NDS)-0833, 2021).", "The gradient at Ni is less sure than the known error says. In our repeats of gradients over 0.3 × 10²¹ V/m² that passed our other checks, our DFT code's and VASP's sizes differed by over a quarter at 17 of 48 sites of Ni and 12 of 44 of Ir, against 4% of all others."], "caution": "Some of these results are doubtful; see the notes after them.", "values": {"sites": {"Ca": {"Vzz_1e21_V_per_m2": -1.35, "asymmetry": 0.02, "isotope": "43Ca", "quadrupole_coupling_size_MHz": 1.33, "highest_NQR_line_MHz": 0.286}, "Ni": {"Vzz_1e21_V_per_m2": -1.65, "asymmetry": 0.65, "isotope": "61Ni", "quadrupole_coupling_size_MHz": 6.44, "highest_NQR_line_MHz": 3.44}, "As": {"Vzz_1e21_V_per_m2": 5.12, "asymmetry": 0.44, "Vzz_axis": "at right angles to c", "isotope": "75As", "quadrupole_coupling_size_MHz": 38.5, "highest_NQR_line_MHz": 19.9}}}, "structure": {"cell": {"a": 7.294, "c": 3.669}, "sites": [["Ca", "2a", 0, 0, 0], ["Ni", "8i", 0.1567, 0.5828, 0], ["As", "4f", 0.2783, 0.2783, 0]], "relaxed_in": "r²SCAN", "starting_structure": "a calculated one, made by putting other elements into a structure from the Materials Project or the Crystallography Open Database and relaxing it with the learned potential PET-OMat"}, "ground_state": {"method": "r²SCAN", "program": "our DFT code", "energy_above_hull_meV_per_atom": 16, "magnetic_order": "none"}, "notes_on_the_results": {"notes": ["By Löwdin's projections, As's p orbital along the axis of Vzz holds 1.28 electrons, and the two across it 1.34 each on average. These counts move charge from anions to cations, so they compare only between sites with like neighbours, and to about 0.03 electron. In our tests an imbalance of under 0.2 electron followed the gradient poorly.", "At Ca and Ni, a coarser mesh of k-points may change the gradient by up to a quarter, or by 0.04 × 10²¹ V/m² where it is small."]}, "run_times": {"this_property": ["Our DFT code, r²SCAN single point with electric field gradients (14 atoms, 980 k-points): 11 s on 16 vCPUs (AMD EPYC).", "Our DFT code, r²SCAN single point with electric field gradients (14 atoms, 448 k-points): 29 s on 4 vCPUs (AMD EPYC).", "Our DFT code, r²SCAN single point (14 atoms, 448 k-points): 50 s on 4 vCPUs (AMD EPYC).", "Together these used 8.2 vCPU-minutes."]}}